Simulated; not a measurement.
{"formula": "KScGeCl6", "space_group": "P-31c", "property": "relaxed structure and formation energy", "method": {"name": "r²SCAN+rVV10", "program": "dft"}, "notes": ["A learned potential took the relaxation's first steps, and DFT finished it. No distortion of lower symmetry was looked for, except any that an order of spins or orbitals brings, so the crystal may be unstable against one.", "The hull is built from a list of measured and predicted phases of these elements, in the same method. Most of those were relaxed by a learned potential and then loosely by DFT, which in a few left the potential's cell as it was.", "In our tests the cohesive energies of 22 transition metals missed by 0.4 eV per atom on average, and a compound carries its elements' errors in proportion.", "Our list of phases has no other structure of this formula, so none was compared.", "The gap of a halide in r²SCAN+rVV10 is typically 25 to 35% too narrow, by our tests."], "structure": {"cell": {"a": 6.713, "c": 13.045}, "sites": [["K", "2b", 0, 0, 0], ["Sc", "2c", "1/3", "2/3", 0.25], ["Ge", "2d", "2/3", "1/3", 0.25], ["Cl", "12i", 0.0177, 0.3786, 0.1392]], "relaxed_in": "r²SCAN+rVV10", "before_relaxation": {"source": "a calculated one from the Alexandria database", "space_group": "P-31c", "cell": {"a": 6.8, "c": 13.736}, "sites": [["K", "2b", 0, 0, 0], ["Sc", "2c", "1/3", "2/3", 0.25], ["Ge", "2d", "2/3", "1/3", 0.25], ["Cl", "12i", 0.019, 0.3802, 0.1442]]}}, "values": {"formation_energy_eV_per_atom": -1.945, "energy_above_hull_meV_per_atom": 28, "cohesive_energy_eV_per_atom": 3.84, "band_gap_eV": 3.44, "gap_is_direct": true, "least_direct_gap_eV": 3.44, "density_g_per_cm3": 2.41, "volume_Å3_per_atom": 28.29, "magnetic_order": "none", "dimensions_of_bonding": 3, "is_polar": false, "nearest_neighbours_Å": {"Sc–Cl": 2.49, "Ge–Cl": 2.65, "K–Cl": 3.08}, "neighbours": {"K": "6 Cl at 3.08 Å [KCl₆ octahedron]", "Sc": "6 Cl at 2.49 Å [ScCl₆ octahedron, angles 85 to 96°]", "Ge": "6 Cl at 2.65 Å [GeCl₆ octahedron, angles 79 to 96°]", "Cl": "1 Sc at 2.49 Å, 1 Ge at 2.65 Å (Sc–Cl–Ge 98°) and 1 K at 3.08 Å"}, "shortest_distances_of_other_pairs_Å": {"Sc–Ge": 3.88}, "lowest_mixture_of_other_formulas": [{"formula": "KGeCl3", "space_group": "P2_1/m", "share_of_atoms": 0.556, "formation_energy_eV_per_atom": -1.544, "structure_is_by_analogy": true}, {"formula": "ScCl3", "space_group": "R-3", "share_of_atoms": 0.444, "formation_energy_eV_per_atom": -2.51, "structure_is_from": "the Materials Project"}], "energy_above_that_mixture_meV_per_atom": 28}, "notes_on_the_results": {"notes": ["Through its 6 Cl, Sc shares edges with 3 Ge. Through its 6 Cl, Ge shares edges with 3 Sc. That count leaves out K.", "The formation energy is relative to bcc K, hcp Sc (ferromagnetic in r²SCAN+rVV10, unlike the real metal; the moments lower that metal by about 40 meV per Sc atom), diamond Ge and Cl₂ molecules.", "No moments survive from a start with parallel spins.", "The band gap is direct, at a point near k = (0.45, −0.21, 0.05). Here k is in the reciprocal axes of the conventional cell."], "on_the_method": {"known_error": "On compounds with a large volume per atom in our tests, it missed measured formation enthalpies by 0.06 eV per atom and volumes by 1.7% on average. Its competing phases and elements may have used any of our builds. Put on one zero, their energies agreed within 0.13 meV per atom in nine of ten, but about one magnetic run in fifty ended in another state."}}, "run_times": {"relaxation_and_ground_state": ["The learned potential PET-MAD, first guess at the structure, which DFT may not use (18 atoms): 11 s on 4 vCPUs (AMD EPYC).", "r²SCAN+rVV10 single point, 2 runs (18 atoms): 27 s (32 k-points, spin-polarised) and 28 s (75 k-points) on 4 vCPUs (Intel Xeon).", "r²SCAN+rVV10 relaxation (18 atoms, 32 k-points, 7 steps): 8 s on 16 vCPUs (AMD EPYC).", "r²SCAN+rVV10 single point with band energies, 3 runs (18 atoms, 32 k-points): from 5 s (bands at 25 k-points) to 17 s (bands at 43 k-points) on 16 vCPUs, summing to 27 s.", "Together these used 14 vCPU-minutes."]}}